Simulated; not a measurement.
{"formula": "V2Te2O9", "space_group": "Fdd2", "property": "infrared spectrum", "method": {"name": "r²SCAN, from the harmonic vibrations at Γ and the Born charges", "program": "dft", "known_error": "In our tests of r²SCAN on 200 measured infrared and Raman lines of 41 crystals, half of the frequencies were within 1.6% and nine in ten within 7%, soft ones worst, but no intensity was compared with a measurement."}, "notes": ["By symmetry, the optical modes are 19A2, seen in Raman spectra alone; and 18A1 + 19B1 + 19B2, seen in both Raman and infrared spectra.", "Only a few kinds of bond are examined in naming a mode's motion, so it may also stretch others.", "The lines are at their harmonic, transverse frequencies. Stability away from Γ wasn't calculated. Intensities are areas, averaged over directions and for a mole of the formula as it's written. A relative one has the largest as 100, and is null where symmetry forbids the line. Brackets give the direction of the field that is absorbed. Only the main shares of the kinetic energy are given.", "The values leave out spin–orbit coupling.", "The remaining notes are on the crystal's structure and ground state.", "In our tests on thirteen oxides of pentavalent V, the gap in r²SCAN was from 13% narrower than the measured one to 30% wider, and more often wider."], "structure": {"cell": {"a": 6.82, "b": 28.246, "c": 7.191}, "sites": [["V", "16b", 0.0518, 0.1594, 0], ["Te", "16b", 0.0668, 0.2024, 0.4535], ["O", "8a", 0, 0, 0.1203], ["O", "16b", 0.0036, 0.0961, 0.2053], ["O", "16b", 0.0221, 0.3055, 0.7089], ["O", "16b", 0.035, 0.108, 0.8248], ["O", "16b", 0.1053, 0.2022, 0.8634]], "relaxed_in": "r²SCAN", "starting_structure": "a measured one from the Crystallography Open Database"}, "values": {"infrared_active_lines": 56, "strongest_line_cm-1": 637, "its_intensity_km_per_mol": 2350, "total_intensity_km_per_mol": 15246, "highest_polar_longitudinal_frequency_cm-1": 1009, "lines": [{"frequency_cm-1": 31, "symmetry": "B2 (∥ b)", "relative_intensity": 3, "raman_active": true, "kinetic_energy": "Te 47%, O 43%"}, {"frequency_cm-1": 32, "symmetry": "B1 (∥ a)", "relative_intensity": 0, "raman_active": true, "kinetic_energy": "Te 41%, O 34%, V 25%"}, {"frequency_cm-1": 57, "symmetry": "A1 (∥ c)", "relative_intensity": 0, "raman_active": true, "kinetic_energy": "Te 44%, O 32%, V 23%"}, {"frequency_cm-1": 60, "symmetry": "A2", "relative_intensity": null, "raman_active": true, "kinetic_energy": "O 45%, Te 32%, V 23%"}, {"frequency_cm-1": 67, "symmetry": "A2", "relative_intensity": null, "raman_active": true, "kinetic_energy": "Te 64%, O 27%"}, {"frequency_cm-1": 89, "symmetry": "B2 (∥ b)", "relative_intensity": 2, "raman_active": true, "kinetic_energy": "Te 69%, O 19%"}, {"frequency_cm-1": 97, "symmetry": "B1 (∥ a)", "relative_intensity": 0, "raman_active": true, "kinetic_energy": "Te 81%, O 16%"}, {"frequency_cm-1": 101, "symmetry": "A1 (∥ c)", "relative_intensity": 1, "raman_active": true, "kinetic_energy": "O 53%, Te 38%"}, {"frequency_cm-1": 115, "symmetry": "A2", "relative_intensity": null, "raman_active": true, "kinetic_energy": "O 55%, Te 29%, V 16%"}, {"frequency_cm-1": 145, "symmetry": "B1 (∥ a)", "relative_intensity": 0, "raman_active": true, "kinetic_energy": "O 79%, V 16%"}, {"frequency_cm-1": 147, "symmetry": "B2 (∥ b)", "relative_intensity": 0, "raman_active": true, "kinetic_energy": "O 45%, Te 41%"}, {"frequency_cm-1": 156, "symmetry": "A2", "relative_intensity": null, "raman_active": true, "kinetic_energy": "Te 41%, O 40%, V 19%"}, {"frequency_cm-1": 159, "symmetry": "A1 (∥ c)", "relative_intensity": 0, "raman_active": true, "kinetic_energy": "O 74%, V 19%"}, {"frequency_cm-1": 166, "symmetry": "A2", "relative_intensity": null, "raman_active": true, "kinetic_energy": "Te 52%, O 31%, V 16%"}, {"frequency_cm-1": 172, "symmetry": "B2 (∥ b)", "relative_intensity": 3, "raman_active": true, "kinetic_energy": "O 43%, V 29%, Te 28%"}, {"frequency_cm-1": 177, "symmetry": "A1 (∥ c)", "relative_intensity": 1, "raman_active": true, "kinetic_energy": "O 53%, Te 32%"}, {"frequency_cm-1": 181, "symmetry": "B1 (∥ a)", "relative_intensity": 0, "raman_active": true, "kinetic_energy": "O 43%, Te 31%, V 26%"}, {"frequency_cm-1": 192, "symmetry": "B1 (∥ a)", "relative_intensity": 3, "raman_active": true, "kinetic_energy": "O 60%, Te 29%"}, {"frequency_cm-1": 192, "symmetry": "A1 (∥ c)", "relative_intensity": 0, "raman_active": true, "kinetic_energy": "O 44%, Te 39%, V 17%"}, {"frequency_cm-1": 218, "symmetry": "B1 (∥ a)", "relative_intensity": 2, "raman_active": true, "kinetic_energy": "O 68%, V 23%"}, {"frequency_cm-1": 222, "symmetry": "B2 (∥ b)", "relative_intensity": 0, "raman_active": true, "kinetic_energy": "O 72%, V 17%"}, {"frequency_cm-1": 225, "symmetry": "B2 (∥ b)", "relative_intensity": 3, "raman_active": true, "kinetic_energy": "O 93%"}, {"frequency_cm-1": 227, "symmetry": "A2", "relative_intensity": null, "raman_active": true, "kinetic_energy": "O 66%, V 21%"}, {"frequency_cm-1": 237, "symmetry": "A1 (∥ c)", "relative_intensity": 1, "raman_active": true, "kinetic_energy": "O 43%, V 38%, Te 19%"}, {"frequency_cm-1": 241, "symmetry": "A2", "relative_intensity": null, "raman_active": true, "kinetic_energy": "O 83%, V 16%"}, {"frequency_cm-1": 245, "symmetry": "B1 (∥ a)", "relative_intensity": 13, "raman_active": true, "kinetic_energy": "O 67%, V 29%"}, {"frequency_cm-1": 258, "symmetry": "B2 (∥ b)", "relative_intensity": 4, "raman_active": true, "kinetic_energy": "O 72%, V 22%"}, {"frequency_cm-1": 265, "symmetry": "A1 (∥ c)", "relative_intensity": 37, "raman_active": true, "kinetic_energy": "O 81%"}, {"frequency_cm-1": 270, "symmetry": "B1 (∥ a)", "relative_intensity": 3, "raman_active": true, "kinetic_energy": "O 84%"}, {"frequency_cm-1": 285, "symmetry": "B2 (∥ b)", "relative_intensity": 17, "raman_active": true, "kinetic_energy": "O 77%"}, {"frequency_cm-1": 285, "symmetry": "A2", "relative_intensity": null, "raman_active": true, "kinetic_energy": "O 95%"}, {"frequency_cm-1": 285, "symmetry": "A1 (∥ c)", "relative_intensity": 5, "raman_active": true, "kinetic_energy": "O 76%, V 18%"}, {"frequency_cm-1": 290, "symmetry": "B1 (∥ a)", "relative_intensity": 0, "raman_active": true, "kinetic_energy": "O 83%"}, {"frequency_cm-1": 297, "symmetry": "B2 (∥ b)", "relative_intensity": 0, "raman_active": true, "kinetic_energy": "O 76%, V 23%"}, {"frequency_cm-1": 303, "symmetry": "A2", "relative_intensity": null, "raman_active": true, "kinetic_energy": "O 49%, V 41%"}, {"frequency_cm-1": 311, "symmetry": "A1 (∥ c)", "relative_intensity": 3, "raman_active": true, "kinetic_energy": "O 77%, V 19%"}, {"frequency_cm-1": 317, "symmetry": "A2", "relative_intensity": null, "raman_active": true, "kinetic_energy": "O 85%"}, {"frequency_cm-1": 326, "symmetry": "B1 (∥ a)", "relative_intensity": 1, "raman_active": true, "kinetic_energy": "O 76%, V 20%"}, {"frequency_cm-1": 334, "symmetry": "A1 (∥ c)", "relative_intensity": 25, "raman_active": true, "kinetic_energy": "O 75%"}, {"frequency_cm-1": 342, "symmetry": "B2 (∥ b)", "relative_intensity": 3, "raman_active": true, "kinetic_energy": "O 83%, V 16%"}, {"frequency_cm-1": 361, "symmetry": "A2", "relative_intensity": null, "raman_active": true, "kinetic_energy": "O 70%, V 17%"}, {"frequency_cm-1": 367, "symmetry": "B1 (∥ a)", "relative_intensity": 20, "raman_active": true, "kinetic_energy": "O 77%, V 19%"}, {"frequency_cm-1": 370, "symmetry": "B2 (∥ b)", "relative_intensity": 23, "raman_active": true, "kinetic_energy": "O 57%, V 35%"}, {"frequency_cm-1": 380, "symmetry": "A1 (∥ c)", "relative_intensity": 0, "raman_active": true, "kinetic_energy": "O 73%"}, {"frequency_cm-1": 388, "symmetry": "A2", "relative_intensity": null, "raman_active": true, "kinetic_energy": "O 84%"}, {"frequency_cm-1": 398, "symmetry": "B2 (∥ b)", "relative_intensity": 2, "raman_active": true, "kinetic_energy": "O 95%"}, {"frequency_cm-1": 401, "symmetry": "A1 (∥ c)", "relative_intensity": 4, "raman_active": true, "kinetic_energy": "O 83%"}, {"frequency_cm-1": 403, "symmetry": "B1 (∥ a)", "relative_intensity": 19, "raman_active": true, "kinetic_energy": "O 87%"}, {"frequency_cm-1": 407, "symmetry": "A2", "relative_intensity": null, "raman_active": true, "kinetic_energy": "O 73%"}, {"frequency_cm-1": 441, "symmetry": "B2 (∥ b)", "relative_intensity": 11, "raman_active": true, "kinetic_energy": "O 91%"}, {"frequency_cm-1": 443, "symmetry": "A1 (∥ c)", "relative_intensity": 16, "raman_active": true, "kinetic_energy": "O 90%"}, {"frequency_cm-1": 445, "symmetry": "B1 (∥ a)", "relative_intensity": 1, "raman_active": true, "kinetic_energy": "O 90%"}, {"frequency_cm-1": 451, "symmetry": "A2", "relative_intensity": null, "raman_active": true, "kinetic_energy": "O 85%"}, {"frequency_cm-1": 487, "symmetry": "B1 (∥ a)", "relative_intensity": 2, "raman_active": true, "kinetic_energy": "O 81%, V 18%"}, {"frequency_cm-1": 487, "symmetry": "A1 (∥ c)", "relative_intensity": 15, "raman_active": true, "kinetic_energy": "O 81%, V 17%"}, {"frequency_cm-1": 514, "symmetry": "B2 (∥ b)", "relative_intensity": 45, "raman_active": true, "kinetic_energy": "O 67%, V 32%"}, {"frequency_cm-1": 560, "symmetry": "A2", "relative_intensity": null, "raman_active": true, "kinetic_energy": "O 68%, V 32%"}, {"frequency_cm-1": 637, "symmetry": "B1 (∥ a)", "relative_intensity": 100, "raman_active": true, "kinetic_energy": "O 85%"}, {"frequency_cm-1": 639, "symmetry": "A1 (∥ c)", "relative_intensity": 41, "raman_active": true, "kinetic_energy": "O 84%"}, {"frequency_cm-1": 654, "symmetry": "B2 (∥ b)", "relative_intensity": 17, "raman_active": true, "kinetic_energy": "O 88%"}, {"frequency_cm-1": 660, "symmetry": "A2", "relative_intensity": null, "raman_active": true, "kinetic_energy": "O 90%"}, {"frequency_cm-1": 669, "symmetry": "B2 (∥ b)", "relative_intensity": 49, "raman_active": true, "kinetic_energy": "O 94%"}, {"frequency_cm-1": 686, "symmetry": "A1 (∥ c)", "relative_intensity": 7, "raman_active": true, "kinetic_energy": "O 82%, V 15%", "motion": "stretches V–O"}, {"frequency_cm-1": 686, "symmetry": "B1 (∥ a)", "relative_intensity": 9, "raman_active": true, "kinetic_energy": "O 82%, V 15%", "motion": "stretches V–O"}, {"frequency_cm-1": 740, "symmetry": "B1 (∥ a)", "relative_intensity": 0, "raman_active": true, "kinetic_energy": "O 89%"}, {"frequency_cm-1": 766, "symmetry": "A2", "relative_intensity": null, "raman_active": true, "kinetic_energy": "O 91%"}, {"frequency_cm-1": 772, "symmetry": "A1 (∥ c)", "relative_intensity": 72, "raman_active": true, "kinetic_energy": "O 91%"}, {"frequency_cm-1": 786, "symmetry": "B2 (∥ b)", "relative_intensity": 1, "raman_active": true, "kinetic_energy": "O 91%"}, {"frequency_cm-1": 819, "symmetry": "B1 (∥ a)", "relative_intensity": 12, "raman_active": true, "kinetic_energy": "O 95%"}, {"frequency_cm-1": 820, "symmetry": "A2", "relative_intensity": null, "raman_active": true, "kinetic_energy": "O 89%", "motion": "stretches V–O"}, {"frequency_cm-1": 829, "symmetry": "B2 (∥ b)", "relative_intensity": 5, "raman_active": true, "kinetic_energy": "O 92%"}, {"frequency_cm-1": 971, "symmetry": "B2 (∥ b)", "relative_intensity": 29, "raman_active": true, "kinetic_energy": "O 77%, V 23%", "motion": "stretches V–O"}, {"frequency_cm-1": 992, "symmetry": "A1 (∥ c)", "relative_intensity": 13, "raman_active": true, "kinetic_energy": "O 77%, V 23%", "motion": "stretches V–O"}, {"frequency_cm-1": 994, "symmetry": "B1 (∥ a)", "relative_intensity": 0, "raman_active": true, "kinetic_energy": "O 77%, V 23%", "motion": "stretches V–O"}, {"frequency_cm-1": 1002, "symmetry": "A2", "relative_intensity": null, "raman_active": true, "kinetic_energy": "O 75%, V 24%", "motion": "stretches V–O"}]}, "ground_state": {"method": "r²SCAN", "program": "dft", "energy_above_hull_meV_per_atom": 0, "magnetic_order": "none"}, "notes_on_the_results": {"notes": ["The Born charges, as means over directions and each element's atoms, are 4.98 for V, 4.47 for Te and −2.10 for O. A line's dipole needn't follow from the mean Born charges, since their principal values run from 3.12 to 6.67 for V, from 3.71 to 5.39 for Te and from −5.06 to −0.67 for O."]}, "run_times": {"this_property": ["r²SCAN DFPT Γ-point phonons, permittivity and Born charges with their ground state (26 atoms, 40 k-points, further k-points of its own for the field's response): 10 min on 4 vCPUs (Intel Xeon Platinum 8259CL).", "r²SCAN DFPT Γ-point phonons with their ground state (26 atoms, 200 k-points): 11 s on one H100 GPU.", "Together these used 41 vCPU-minutes and 11 s of an H100."]}}